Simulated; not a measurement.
{"formula": "Na2ZrSiO5", "space_group": "P2_1/c", "property": "electric field gradients and quadrupole couplings", "method": {"name": "r²SCAN", "program": "dft", "known_error": "In our tests on 74 crystals, 83 quadrupole couplings of various elements lay typically 10% from the measured ones, and within 25% four times in five, though small ones can be far off."}, "notes": ["The gradients are for atoms at rest. Vzz is the tensor's principal value of largest size. A coupling is the size of eQVzz/h, for the isotope's tabulated quadrupole moment Q (Stone, IAEA, INDC(NDS)-0833, 2021). A site's number counts its element's sites in the structure's order.", "The remaining notes are on the crystal's structure and ground state.", "The gap in r²SCAN is typically 20 to 30% too narrow, by our tests."], "caution": "Some of these results are doubtful; see the notes after them.", "structure": {"cell": {"a": 13.918, "b": 5.462, "c": 13.692, "beta": 119.75}, "sites": [["Na", "4e", 0.0771, 0.234, 0.4294], ["Na", "4e", 0.1794, 0.7387, 0.8509], ["Na", "4e", 0.3198, 0.2448, 0.6702], ["Na", "4e", 0.4211, 0.7347, 0.8522], ["Zr", "4e", 0.0649, 0.2354, 0.6924], ["Zr", "4e", 0.435, 0.7379, 0.1279], ["Si", "4e", 0.1592, 0.7195, 0.592], ["Si", "4e", 0.3403, 0.223, 0.9319], ["O", "4e", 0.002, 0.5248, 0.7321], ["O", "4e", 0.0901, 0.6996, 0.9599], ["O", "4e", 0.123, 0.6028, 0.1633], ["O", "4e", 0.1348, 0.0699, 0.1047], ["O", "4e", 0.2091, 0.2229, 0.3483], ["O", "4e", 0.2918, 0.7513, 0.1416], ["O", "4e", 0.3579, 0.5674, 0.4684], ["O", "4e", 0.3824, 0.1005, 0.5407], ["O", "4e", 0.4104, 0.2124, 0.3687], ["O", "4e", 0.493, 0.0326, 0.2278]], "relaxed_in": "r²SCAN", "starting_structure": "a measured one from the Crystallography Open Database"}, "values": {"sites": {"Na1": {"Vzz_1e21_V_per_m2": 1.0, "asymmetry": 0.76, "Vzz_axis": "at 85° to its shortest bond (to O)", "isotope": "23Na", "quadrupole_coupling_size_MHz": 2.51, "highest_NQR_line_MHz": 1.37}, "Na2": {"Vzz_1e21_V_per_m2": 0.94, "asymmetry": 0.4, "Vzz_axis": "at 64° to its shortest bond (to O)", "isotope": "23Na", "quadrupole_coupling_size_MHz": 2.36, "highest_NQR_line_MHz": 1.21}, "Na3": {"Vzz_1e21_V_per_m2": 0.81, "asymmetry": 0.74, "Vzz_axis": "at 75° to its shortest bond (to O)", "isotope": "23Na", "quadrupole_coupling_size_MHz": 2.03, "highest_NQR_line_MHz": 1.1}, "Na4": {"Vzz_1e21_V_per_m2": -0.67, "asymmetry": 0.97, "Vzz_axis": "at 18° to its shortest bond (to O)", "isotope": "23Na", "quadrupole_coupling_size_MHz": 1.69, "highest_NQR_line_MHz": 0.968}, "Zr1": {"Vzz_1e21_V_per_m2": -4.64, "asymmetry": 0.6, "isotope": "91Zr", "quadrupole_coupling_size_MHz": 19.7, "highest_NQR_line_MHz": 5.57}, "Zr2": {"Vzz_1e21_V_per_m2": -5.38, "asymmetry": 0.41, "isotope": "91Zr", "quadrupole_coupling_size_MHz": 22.9, "highest_NQR_line_MHz": 6.65}, "Si1": {"Vzz_1e21_V_per_m2": 0.56, "asymmetry": 0.67}, "Si2": {"Vzz_1e21_V_per_m2": 0.41, "asymmetry": 0.74}, "O1": {"Vzz_1e21_V_per_m2": -1.04, "asymmetry": 0.72, "isotope": "17O", "quadrupole_coupling_size_MHz": 0.646, "highest_NQR_line_MHz": 0.179}, "O2": {"Vzz_1e21_V_per_m2": 4.78, "asymmetry": 0.13, "isotope": "17O", "quadrupole_coupling_size_MHz": 2.96, "highest_NQR_line_MHz": 0.885}, "O3": {"Vzz_1e21_V_per_m2": 4.56, "asymmetry": 0.23, "isotope": "17O", "quadrupole_coupling_size_MHz": 2.82, "highest_NQR_line_MHz": 0.837}, "O4": {"Vzz_1e21_V_per_m2": 4.51, "asymmetry": 0.28, "isotope": "17O", "quadrupole_coupling_size_MHz": 2.79, "highest_NQR_line_MHz": 0.825}, "O5": {"Vzz_1e21_V_per_m2": 4.44, "asymmetry": 0.17, "isotope": "17O", "quadrupole_coupling_size_MHz": 2.75, "highest_NQR_line_MHz": 0.82}, "O6": {"Vzz_1e21_V_per_m2": 4.44, "asymmetry": 0.09, "isotope": "17O", "quadrupole_coupling_size_MHz": 2.75, "highest_NQR_line_MHz": 0.824}, "O7": {"Vzz_1e21_V_per_m2": 4.46, "asymmetry": 0.14, "isotope": "17O", "quadrupole_coupling_size_MHz": 2.76, "highest_NQR_line_MHz": 0.825}, "O8": {"Vzz_1e21_V_per_m2": 4.52, "asymmetry": 0.24, "isotope": "17O", "quadrupole_coupling_size_MHz": 2.8, "highest_NQR_line_MHz": 0.831}, "O9": {"Vzz_1e21_V_per_m2": 4.64, "asymmetry": 0.12, "isotope": "17O", "quadrupole_coupling_size_MHz": 2.87, "highest_NQR_line_MHz": 0.86}, "O10": {"Vzz_1e21_V_per_m2": -1.08, "asymmetry": 0.63, "isotope": "17O", "quadrupole_coupling_size_MHz": 0.668, "highest_NQR_line_MHz": 0.188}}}, "ground_state": {"method": "r²SCAN", "program": "dft", "energy_above_hull_meV_per_atom": 0, "magnetic_order": "none"}, "notes_on_the_results": {"notes": ["Where the asymmetry is near 1, Vzz's sign and axis say little."]}, "run_times": {"this_property": ["r²SCAN single point with electric field gradients (72 atoms, 40 k-points): 32 s on 16 vCPUs (Intel Xeon)."]}}